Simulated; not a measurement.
{"formula": "VPO4·2H2O", "space_group": "P2_1/c", "property": "refractive index and optical absorption", "method": {"name": "r²SCAN+U by independent particles, moved to HSE06's gap, without excitons, local fields, phonons or spin–orbit coupling", "program": "dft", "known_error": "We have no test on magnets, and in our tests on 54 other crystals with direct gaps over 1.2 eV, it missed the refractive index measured below the gap by 3% on average."}, "notes": ["The onsets share the error of HSE06's gap. In our tests on seven magnetic oxides of Ti or V, HSE06's gap was 0.9 to 2.2 eV wider than the measured one.", "The remaining notes are on the crystal's structure and ground state.", "In our tests on oxides, the gap in r²SCAN with a U missed measured ones by 0.5 eV on average, and was about as often too wide as too narrow.", "r²SCAN+U can choose the wrong magnetic order, or give one to a crystal that really has none."], "caution": "Some of these results are doubtful; see the notes after them.", "values": {"refractive_index_at_long_wavelengths": 1.65, "electronic_permittivity": 2.72, "refractive_index_at_589_nm": 1.67, "refractive_index_at_589_nm_by_polarisation": {"at 48° from c": 1.66, "at 19° from a": 1.68, "along b": 1.68}, "birefringence_at_long_wavelengths": 0.017, "birefringence_at_589_nm": 0.02, "abbe_number": 35, "onset_of_direct_absorption_at_1_per_μm_eV": 3.28, "onset_above_band_gap_eV": 0.17, "onset_of_direct_absorption_at_10_per_μm_eV": 5.32, "direct_absorption_at_589_nm_per_μm": 0, "efficiency_of_an_ideal_solar_cell_0.5_μm_thick_by_direct_absorption_percent": 2.1}, "structure": {"cell": {"a": 5.266, "b": 10.021, "c": 9.81, "beta": 119.1}, "sites": [["V", "4e", 0.1261, 0.1731, 0.2183], ["H", "4e", 0.0979, 0.0374, 0.7435], ["H", "4e", 0.361, 0.1568, 0.5297], ["H", "4e", 0.3628, 0.5606, 0.2918], ["H", "4e", 0.4073, 0.6921, 0.0229], ["P", "4e", 0.2609, 0.6413, 0.6718], ["O", "4e", 0.0511, 0.6713, 0.7367], ["O", "4e", 0.1488, 0.7027, 0.5091], ["O", "4e", 0.1505, 0.5574, 0.243], ["O", "4e", 0.2835, 0.012, 0.1646], ["O", "4e", 0.4056, 0.1458, 0.4437], ["O", "4e", 0.4393, 0.2011, 0.7177]], "relaxed_in": "r²SCAN+U (U = 1 eV on V)", "starting_structure": "a calculated one from the Materials Project"}, "ground_state": {"method": "r²SCAN+U", "program": "dft", "energy_above_hull_meV_per_atom": 5, "magnetic_order": "ferromagnetic"}, "notes_on_the_results": {"notes": ["Every transition is moved up by 1.66 eV, which makes the least direct gap 3.11 eV, as in HSE06. That is also its band gap.", "The transition across r²SCAN+U's least direct gap, at Γ, is forbidden or nearly so: its Kane energy 2|p|²/m is under 0.01 eV. No transition at that point up to 3.0 eV higher has a mean Kane energy of 1 eV.", "Some polarisation reaches 1 per μm at 3.25 eV, and at 3.40 eV all of them do, a spread of 0.15 eV. The first polarisation lies at 29° from a and the last at 56° from c, 87° apart.", "Up to 10 eV, the mean ε₂, smoothed, has 5 peaks, of which the lowest in energy and the most prominent are 0.28 at 3.6 eV, 1.2 at 5.5 eV, 0.97 at 6.7 eV and 2.1 at 9.0 eV.", "Sunlight (AM1.5G) offers 1.3 mA/cm² above the band gap of 3.11 eV, of which a film 500 nm thick on a mirror, with no reflection at its front, absorbs 0.8. With only the radiative loss of a perfect absorber with that gap, a film's efficiency would be 2.1%. That is as uncertain as the absorption near the edge.", "The shift exceeds the gap that it corrects, so the strength of the absorption near the edge is uncertain. Where that absorption is strong, the index is uncertain too, even at long wavelengths. In a magnet one shift for all transitions is crude, and those within an ion's own shell, which colour many such crystals, are missing.", "The remaining notes are on the crystal's structure and ground state.", "The crystal's relaxation moved far from the starting structure."]}, "run_times": {"this_property": ["HSE06 single point with band energies (48 atoms, 20 k-points, bands at 6 k-points, spin-polarised): 2.3 min on 16 vCPUs (AMD EPYC).", "r²SCAN+U single point with independent-particle optics, 2 runs (48 atoms, 84 k-points, spin-polarised): 1.8 min (1 k-point for the optics, 77 empty bands) and 49 min (133 empty bands) on 16 vCPUs (AMD EPYC).", "Together these used 14 vCPU-hours."]}}